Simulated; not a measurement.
{"formula": "Cr3GaC", "space_group": "Cmcm", "property": "Bader charges", "method": {"name": "r²SCAN, with Bader's analysis of the density", "program": "our DFT code", "known_error": "In our tests on over 100 crystals, our DFT code's and VASP's mean charges of an element differed by 0.01 e in the median, and by about 0.3 e at most, in perchlorates, where our DFT code's match a calculation with all the electrons."}, "notes": ["A Bader charge is not an oxidation state: in a salt it's usually smaller, and in an alloy it also counts how the atoms share the space.", "Our own script averages the atoms' charges, and gives any maximum of the density on a bond between two like atoms of a non-metal or metalloid to those atoms.", "Electrons between the atoms, as in an electride, count as an atom's unless the density has a maximum there.", "The remaining notes are on the crystal's structure and ground state.", "r²SCAN puts the magnetic metals Cr, Fe and Co too low in energy beside many of their compounds, so one that has been made can seem unstable, most of all where that element is among its competing phases.", "r²SCAN can give a metal moments that are too large, or that the real one lacks, and can choose the wrong order."], "values": {"mean_charges_e": {"Cr": 0.76, "Ga": -0.63, "C": -1.64}, "mean_basin_volumes_Å3": {"Cr": 10.9, "Ga": 16.5, "C": 10.0}}, "structure": {"cell": {"a": 2.848, "b": 10.175, "c": 8.175}, "sites": [["Cr", "4c", 0, 0.0213, 0.25], ["Cr", "8f", 0, 0.3698, 0.0305], ["Ga", "4c", 0, 0.7448, 0.25], ["C", "4a", 0, 0, 0]], "relaxed_in": "r²SCAN", "starting_structure": "a calculated one from the Alexandria database"}, "ground_state": {"method": "r²SCAN", "program": "our DFT code", "energy_above_hull_meV_per_atom": 50, "magnetic_order": "antiferromagnetic"}, "run_times": {"this_property": ["Our DFT code, r²SCAN single point with Bader charges (20 atoms, 360 k-points, spin-polarised): 75 s on 16 vCPUs (AMD EPYC)."]}}